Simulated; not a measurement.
{"formula": "La5Se7", "space_group": "C2/m", "property": "relaxed structure and formation energy", "method": {"name": "r²SCAN+rVV10", "program": "dft"}, "notes": ["A learned potential took the relaxation's first steps, and DFT finished it. No distortion of lower symmetry was looked for, except any that an order of spins or orbitals brings, so the crystal may be unstable against one.", "The hull is built from a list of measured and predicted phases of these elements, in the same method. Most of those were relaxed by a learned potential and then loosely by DFT, which in a few left the potential's cell as it was.", "The states at the Fermi level are averaged over about 0.1 eV.", "A label such as La1 counts that element's sites, in the structure's order.", "The formation energy is relative to double hcp La and trigonal Se.", "Our list of phases has no other structure of this formula, so none was compared."], "values": {"formation_energy_eV_per_atom": -2.307, "energy_above_hull_meV_per_atom": 35, "cohesive_energy_eV_per_atom": 5.65, "band_gap_eV": 0.0, "states_at_fermi_level_per_eV_per_atom": 0.16, "unenhanced_sommerfeld_coefficient_mJ_per_K2_per_mol_of_atoms": 0.37, "density_g_per_cm3": 5.76, "volume_Å3_per_atom": 29.97, "magnetic_order": "none", "dimensions_of_bonding": 3, "is_polar": false, "nearest_neighbours_Å": {"La–Se": 2.93}, "neighbours": {"La1 and La2": "6 Se at 2.93 to 3.07 Å [LaSe₆ octahedron, angles 82 to 98°]", "La3": "7 Se at 3.00 to 3.21 Å [1 more Se at 4.16 Å]", "Se1 and Se2": "4 La at 2.93 to 3.00 Å", "Se3 and Se4": "5 La at 3.02 to 3.21 Å"}, "lowest_mixture_of_other_formulas": [{"formula": "La2Se3", "space_group": "Pnma", "share_of_atoms": 0.833, "formation_energy_eV_per_atom": -2.356, "structure_is_by_analogy": true}, {"formula": "LaSe", "space_group": "Fm-3m", "share_of_atoms": 0.167, "formation_energy_eV_per_atom": -2.274, "structure_is_from": "the Materials Project"}], "energy_above_that_mixture_meV_per_atom": 35}, "structure": {"cell": {"a": 14.17, "b": 4.189, "c": 12.566, "beta": 105.29}, "sites": [["La", "2a", 0, 0, 0], ["La", "4i", 0.1129, 0, 0.4217], ["La", "4i", 0.3014, 0, 0.1897], ["Se", "2d", 0, 0.5, 0.5], ["Se", "4i", 0.0429, 0, 0.7845], ["Se", "4i", 0.2608, 0, 0.6497], ["Se", "4i", 0.3404, 0, 0.9496]], "relaxed_in": "r²SCAN+rVV10", "before_relaxation": {"source": "a calculated one, made by putting other elements into a structure from the Materials Project or the Crystallography Open Database and relaxing it with the learned potential PET-OMat", "space_group": "C2/m", "cell": {"a": 14.221, "b": 4.22, "c": 12.622, "beta": 105.02}, "sites": [["La", "2a", 0, 0, 0], ["La", "4i", 0.1127, 0, 0.4212], ["La", "4i", 0.3005, 0, 0.1886], ["Se", "2d", 0, 0.5, 0.5], ["Se", "4i", 0.0446, 0, 0.7848], ["Se", "4i", 0.2607, 0, 0.6491], ["Se", "4i", 0.3408, 0, 0.949]]}}, "notes_on_the_results": {"notes": ["Through its 6 Se, La1 shares edges with 8 La, and corners with 6 La (La–Se–La 122 to 157°). Through its 6 Se, La2 shares edges with 6 La, and corners with 9 La (La–Se–La 111 to 180°). Through its 7 Se, La3 shares faces with 2 La, edges with 6 La, and corners with 8 La.", "The relaxed crystal is itself among the listed phases, one from Alexandria.", "No lower state came from starting with parallel spins."], "on_the_method": {"known_error": "On compounds with a large volume per atom in our tests, it missed measured formation enthalpies by 0.06 eV per atom and volumes by 1.7% on average. Its competing phases and elements may have used any of our builds. Put on one zero, their energies agreed within 0.13 meV per atom in nine of ten, but about one magnetic run in fifty ended in another state."}}, "run_times": {"relaxation_and_ground_state": ["The learned potential PET-MAD, first guess at the structure, which DFT may not use (12 atoms): 14 s on 4 vCPUs (AMD EPYC).", "r²SCAN+rVV10 single point (12 atoms, 36 k-points, spin-polarised): 24 s on 4 vCPUs (AMD EPYC).", "r²SCAN+rVV10 single point, 4 runs (12 atoms): from 8 s (108 k-points, light settings) to 17 s (288 k-points) on 16 vCPUs (AMD EPYC), summing to 51 s.", "r²SCAN+rVV10 relaxation (12 atoms, 120 k-points, 5 steps): 17 s on 16 vCPUs (AMD EPYC).", "r²SCAN+rVV10 single point with band energies (12 atoms, 120 k-points, bands at 180 k-points): 30 s on 16 vCPUs (AMD EPYC).", "Together these used 29 vCPU-minutes."]}}